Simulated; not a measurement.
{"formula": "NH4Al(CO3)(OH)2", "space_group": "Pnma", "property": "Seebeck coefficient against doping and temperature", "of": {"carriers": "holes"}, "method": {"name": "Boltzmann equation at a constant relaxation time, on r²SCAN's bands with spin–orbit coupling and without rVV10", "program": "The DFT code and BoltzTraP2 26.3.1", "known_error": "In our only tests with gaps over 1 eV in r²SCAN, on three oxides and TiCoSb, whose gaps reach 2.2 eV, it fell short of all 14 measured coefficients, typically by a third. Our checks add no k-points between the lines that a note describes, so a value can occasionally be off by several times what they show, above all where many bands cross near an edge, as in a supercell."}, "notes": ["Each mass is that of one parabolic band with as many holes and the same conductivity or Seebeck coefficient.", "The values without an axis are for grains of all orientations side by side.", "While one sign of carrier conducts, the coefficient depends on how the relaxation time changes with energy, and not on its length. The second set of values has scattering in proportion to the density of states, which in doped crystals missed measurements by more, nearly always falling short, and sometimes had the wrong sign.", "Doping only moves the Fermi level in the static crystal's bands, which is crude at 10²¹ per cm³. Phonon drag and polarons are left out, and whether the crystal can be so doped or so heated isn't calculated.", "The remaining notes are on the crystal's structure and ground state.", "The gap in r²SCAN+rVV10 is typically 20 to 30% too narrow, by our tests."], "caution": "Some of these results are doubtful; see the notes after them.", "structure": {"cell": {"a": 5.7, "b": 6.488, "c": 11.863}, "sites": [["N", "4c", 0.2324, 0.25, 0.1041], ["H", "4c", 0.0561, 0.25, 0.0833], ["H", "4c", 0.334, 0.25, 0.0323], ["H", "8d", 0.2334, 0.6225, 0.6541], ["H", "8d", 0.2384, 0.5279, 0.8338], ["Al", "4c", 0.484, 0.25, 0.7504], ["C", "4c", 0.2375, 0.25, 0.5387], ["O", "4c", 0.0373, 0.25, 0.5911], ["O", "4c", 0.2424, 0.25, 0.4317], ["O", "4c", 0.4313, 0.25, 0.5945], ["O", "8d", 0.2337, 0.058, 0.7664]], "relaxed_in": "r²SCAN+rVV10", "starting_structure": "a calculated one from the Materials Cloud three-dimensional crystals database, as copied in the data set Massive Atomic Diversity"}, "values": {"net_doping_per_cm3": [1e+18, 1e+19, 1e+20, 1e+21], "seebeck_coefficient_microvolt_per_K": {"300 K": [700, 501, 306, 129], "600 K": [779, 580, 382, 188], "900 K": [809, 610, 412, 213]}, "seebeck_coefficient_with_scattering_by_density_of_states_microvolt_per_K": {"300 K": [638, 440, 245, 76], "600 K": [726, 528, 330, 138], "900 K": [769, 571, 373, 175]}, "seebeck_coefficient_by_axis_microvolt_per_K": {"a": {"300 K": [712, 513, 318, 142], "600 K": [789, 591, 393, 198], "900 K": [815, 617, 418, 219]}, "b": {"300 K": [674, 476, 280, 98], "600 K": [756, 557, 360, 167], "900 K": [798, 600, 401, 205]}, "c": {"300 K": [685, 487, 291, 108], "600 K": [760, 561, 363, null], "900 K": [null, null, null, null]}}, "conductivity_over_relaxation_time_1e18_per_ohm_m_s": {"300 K": [0.0054, 0.054, 0.53, 4.5], "600 K": [0.0035, 0.035, 0.34, 3.1], "900 K": [0.0024, 0.024, 0.23, 2.1]}, "conductivity_over_relaxation_time_by_axis_1e18_per_ohm_m_s": {"a": {"300 K": [0.0096, 0.096, 0.95, 8.6], "600 K": [0.0068, 0.068, 0.67, 6.2], "900 K": [0.0048, 0.048, 0.48, 4.4]}, "b": {"300 K": [0.0017, 0.017, 0.16, 1.2], "600 K": [0.00089, 0.0088, 0.087, 0.72], "900 K": [0.00056, 0.0055, 0.055, 0.48]}, "c": {"300 K": [0.005, 0.05, 0.49, 3.8], "600 K": [0.0028, 0.028, 0.27, null], "900 K": [null, null, null, null]}}, "fermi_level_below_the_valence_band_top_eV": {"300 K": [-0.15, -0.09, -0.03, 0.05], "600 K": [-0.36, -0.24, -0.12, 0.01], "900 K": [-0.6, -0.42, -0.24, -0.06]}, "conductivity_mass_in_electron_masses": {"300 K": [5.2, 5.2, 5.3, 6.2], "600 K": [8.1, 8.1, 8.2, 9.2], "900 K": [12, 12, 12, 13]}, "seebeck_mass_in_electron_masses": {"300 K": [4.9, 4.9, 5.0, 4.9], "600 K": [4.5, 4.5, 4.5, 4.3], "900 K": [3.8, 3.8, 3.8, 3.6]}, "highest_power_factor_over_relaxation_time_1e10_W_per_m_K2_s": {"300 K": 7.9, "600 K": 11, "900 K": 9.7}, "doping_at_that_power_factor_per_cm3": {"300 K": 6e+20, "600 K": 1e+21, "900 K": 1e+21}, "seebeck_coefficient_at_that_power_factor_microvolt_per_K": {"300 K": 161, "600 K": 188, "900 K": 213}, "gap_of_these_bands_eV": 6.09}, "ground_state": {"method": "r²SCAN+rVV10", "program": "dft", "energy_above_hull_meV_per_atom": 0, "magnetic_order": "none"}, "notes_on_the_results": {"notes": ["The holes are so heavy that they may hop rather than move in bands, which the calculation assumes.", "The bands have a gap of 6.09 eV, against a gap of 6.09 eV without spin–orbit coupling. Without spin–orbit coupling the ground state has a narrower gap, of 5.98 eV, but these bands' own was kept.", "Within 0.3 eV of their top, the valence bands have maxima at Γ (one valley), at the zone-boundary point k = (0, 0, 0.5) (one valley, 0.06 eV lower) and at the zone-boundary point k = (0, 0.5, 0) (one valley, shared by 2 bands, 0.14 eV lower). Here k is in the reciprocal axes of the conventional cell. Valleys with a barrier of under 15 meV between them count as one. Where two bands cross, the interpolation can make the crossing look like a valley.", "The sums count the calculated bands' states within 1.2 eV of the band edges, with BoltzTraP2's limit on the Fermi function's argument (fd._FD_XMAX) set to 60. For the second set, our script finds the mean squared velocity at each energy in bins of 0.005 meV, on up to eight randomly shifted k-meshes.", "BoltzTraP2 interpolated the bands from 342 k-points that symmetry leaves distinct, and misses further points near the edges by about 1 meV. The crystal's lattice planes lie up to 11.9 Å apart, so each k-point near a band edge was put on a line of 16 across the zone, at right angles to those planes. As a check, the sums were repeated with lines of half as many, and with a Fourier series that is smoother from one line to the next, each time with other random shifts. That changes the given tables of Seebeck coefficients and conductivities by 5% or less, with a coefficient's size taken as at least 86 μV/K and at most 500. Any that it changes by over 5%, or doesn't give, is null, as is an axis's coefficient wherever its conductivity is. So is any mass or power factor that rests on one, or itself changes by over 10%, or whose best doping isn't settled.", "The highest power factor is sought among the dopings of 10¹⁷ to 10²¹ per cm³ that give the coefficient the carriers' own sign, and leave the Fermi level within 0.5 eV of the gap. At 600 and 900 K it is still rising at one of those limits."]}, "run_times": {"this_property": ["r²SCAN single point (56 atoms, 24 k-points): 20 s on 4 vCPUs (AMD EPYC).", "r²SCAN single point (56 atoms, 100 k-points): 12 s on 16 vCPUs (AMD EPYC).", "r²SCAN single point with band energies, 2 runs (56 atoms, 24 k-points): 8 s (bands at 4 k-points) and 15 s (bands at 47 k-points) on 16 vCPUs (AMD EPYC).", "r²SCAN+SOC single point with band energies, 3 runs (56 atoms, 24 k-points): from 30 s (bands at 21 k-points) to 47 s (bands at 50 k-points) on 16 vCPUs, summing to 1.8 min.", "r²SCAN+SOC single point with band energies, 2 runs (56 atoms, 24 k-points, bands at 137 k-points): 3.4 to 3.6 min each on 16 vCPUs (Intel Xeon).", "BoltzTraP2, band interpolation and Boltzmann transport, 3 runs (56 atoms, 22 bands): from 21 s (185 irreducible k-points) to 29 s (342 irreducible k-points) on 4 vCPUs (AMD EPYC), summing to 77 s.", "BoltzTraP2, band interpolation and search for valleys (56 atoms, 22 bands, 74 irreducible k-points): 3 s on 4 vCPUs (Intel Xeon).", "Together these used 2.6 vCPU-hours."]}}